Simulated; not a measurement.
{"material": "amorphous Ge₃₆Sn₅Te₅₉", "family": "selector and phase-change alloys", "design": {"base": "Te", "second": "Ge", "second_percent": 36, "third": "Sn", "third_percent": 5, "fourth": null, "fourth_percent": 0}, "nominal_atomic_percent": {"Ge": 36.0, "Sn": 5.0, "Te": 59.0}, "method": "One cell of this glass, which learned potentials quenched from the melt and DFT then relaxed. One cell's values scatter about the glass's. The melts were cooled under a load, which was chosen to bring six trial glasses near their measured densities. So fast a quench leaves more disorder than a real glass has, and the composition may really crystallise or unmix. VASP then calculated the cells in r²SCAN+rVV10 at one k-point, without spin. A cell counts as relaxed if no force is over 0.15 eV/Å. A learned potential proposes how the ions follow a strain or a field, and directions in which it slides are pinned. That can leave one cell's modulus a fifth too high. The moduli are Voigt's averages, an upper bound. Neighbours are counted within 0.4 Å of the sum of their covalent radii but not across four-membered rings, and their means are over the atoms. The mean bond length averages each kind of bond's median. The formation energy is from the elements' crystals and molecules, whose runs had their own cutoff and k-meshes, with no correction. The electrons' responses are plain r²SCAN's. The spectrum is of independent electrons on a finer mesh, with the empty bands raised by HSE06's shift. Tauc's line is fitted where α is 100,000 to 400,000 per cm. The index is at 1550 nm, from that spectrum alone. The index leaves out the defects' absorption, below the Tauc gap or under 0.25 eV in r²SCAN. A nearly gapless cell's index can be a fifth from the others'.", "check_against_measurements": {"summary": "Against measurements on chalcogenide films and glasses, this method's mean error, and its root-mean-square error in a change, were: density 3% low and 4% (32 cases, and 1 with no value); Young's modulus 14% low and 20% (32 cases); index 7% high and 11% (18 cases); dielectric constant κ 4% high and 24% (8 cases, and 2 with no value); Tauc gap 22% low and 29% (27 cases). Over amorphous materials of all sorts, they were 1% high and 2% for 50 bond lengths, and 1% high and 13% for 53 coordination numbers. Between like materials the Tauc gap did no better than predicting no change. There were too few cases to judge dielectric constant κ. No formation energy or thermal conductivity was compared.", "properties": {"density": {"bar": "met", "least_change_taken_as_resolved": "10%"}, "Young's modulus": {"bar": "missed, with an error in a change of 20%, against a bar of 13% and 44% for predicting no change", "least_change_taken_as_resolved": "22%"}, "refractive index": {"bar": "missed, with an error in a change of 11%, against a bar of 3.5% and 22% for predicting no change", "least_change_taken_as_resolved": "13%"}, "mean bond length": {"bar": "missed, with an error in a change of 2.7% among films, against a bar of 2% and 22% for predicting no change", "least_change_taken_as_resolved": "4%"}, "mean coordination number": {"bar": "missed, with an error in a change of 13% (15% among films), against a bar of 10% and 69% for predicting no change", "least_change_taken_as_resolved": "17%"}}, "failed": {"Tauc gap, between like materials": "an error in a change of 29%, against a bar of 9% and 24% for predicting no change"}}, "atoms_in_the_cell": {"Ge": 36, "Sn": 5, "Te": 59}, "density_g_per_cm3": 5.523, "youngs_modulus_gpa": 24.024, "mean_coordination": 2.78, "mean_bond_length_angstrom": 2.69, "formation_energy_ev_per_atom": 0.012, "bulk_modulus_gpa": 19.27, "shear_modulus_gpa": 9.296, "failures": [], "structure_from_the_learned_potential": {"cubic_cell_side_angstrom": 14.696, "positions_angstrom": {"Ge": [[14.515, 12.142, 0.465], [2.317, 6.326, 0.139], [1.625, 4.202, 11.328], [8.486, 2.983, 3.454], [8.106, 11.934, 14.542], [12.392, 3.943, 4.9], [6.526, 6.109, 3.647], [0.467, 12.835, 5.336], [11.031, 11.378, 2.099], [8.652, 9.348, 11.911], [11.032, 10.162, 9.512], [1.844, 9.943, 13.09], [8.014, 12.621, 3.66], [0.463, 4.223, 7.338], [4.863, 12.344, 3.916], [3.265, 3.191, 13.032], [10.401, 1.986, 6.801], [2.689, 6.859, 8.6], [10.496, 6.553, 9.56], [5.278, 3.745, 9.981], [12.462, 7.728, 1.382], [8.891, 8.543, 2.771], [9.047, 3.273, 0.033], [10.3, 0.406, 8.749], [2.765, 12.196, 13.197], [3.414, 0.23, 5.53], [5.16, 12.147, 12.711], [0.555, 0.737, 13.333], [14.018, 4.355, 14.542], [8.055, 12.533, 9.915], [3.823, 2.888, 8.253], [9.606, 2.942, 11.438], [5.319, 9.588, 10.392], [13.892, 8.385, 8.243], [13.755, 12.967, 8.478], [10.003, 4.71, 1.908]], "Sn": [[12.094, 0.259, 3.814], [0.298, 8.296, 2.616], [2.652, 10.644, 7.639], [3.765, 3.896, 2.725], [5.42, 9.323, 4.959]], "Te": [[6.291, 10.914, 2.209], [4.556, 5.028, 14.443], [5.192, 12.382, 10.091], [12.513, 12.44, 6.255], [4.783, 8.548, 7.717], [6.274, 3.77, 4.755], [6.021, 9.742, 13.214], [2.793, 8.851, 0.656], [3.108, 4.875, 6.669], [14.576, 6.056, 9.388], [6.459, 13.968, 14.0], [0.788, 8.775, 6.264], [0.561, 0.114, 3.502], [11.338, 8.171, 11.413], [2.43, 1.6, 0.229], [11.469, 4.132, 9.949], [0.53, 6.32, 12.987], [11.37, 8.102, 7.496], [2.51, 9.124, 10.718], [1.614, 2.169, 9.349], [10.694, 9.494, 0.337], [0.947, 5.394, 2.165], [12.285, 2.945, 2.493], [7.24, 1.887, 1.334], [13.56, 11.439, 2.791], [7.646, 6.325, 1.315], [14.092, 5.825, 5.266], [7.615, 3.868, 8.783], [2.327, 12.622, 0.995], [8.092, 9.811, 9.276], [1.771, 2.288, 4.868], [11.076, 7.099, 3.564], [7.833, 7.719, 5.249], [10.094, 4.507, 6.072], [13.244, 14.326, 14.563], [12.555, 0.049, 10.029], [9.91, 13.554, 1.278], [4.214, 5.98, 10.748], [9.606, 11.885, 12.091], [4.045, 6.827, 3.454], [1.598, 13.825, 11.547], [8.116, 4.642, 12.693], [10.69, 1.682, 13.468], [14.07, 2.722, 12.122], [8.267, 0.785, 10.325], [5.192, 1.905, 11.813], [12.983, 1.764, 6.309], [2.589, 11.112, 4.538], [9.918, 10.806, 4.364], [6.382, 12.026, 6.027], [9.776, 12.841, 7.598], [4.801, 0.091, 3.194], [11.664, 5.808, 14.432], [1.41, 13.862, 7.588], [13.997, 10.21, 13.498], [13.938, 10.612, 9.785], [5.323, 1.134, 7.142], [7.894, 6.624, 9.174], [9.052, 0.763, 4.899]]}}, "structure_relaxed_by_dft": {"cubic_cell_side_angstrom": 14.779, "positions_angstrom": {"Ge": [[14.559, 12.069, 0.479], [2.282, 6.294, 0.201], [1.475, 4.185, 11.326], [8.619, 3.137, 3.517], [8.088, 11.887, 0.072], [12.467, 4.05, 4.893], [6.47, 6.189, 3.534], [0.524, 13.064, 5.246], [11.099, 11.398, 2.189], [8.941, 9.609, 12.179], [11.19, 10.436, 9.791], [1.964, 9.856, 13.29], [8.118, 12.53, 3.878], [0.443, 4.177, 7.563], [4.817, 12.372, 3.822], [3.16, 3.178, 13.005], [10.455, 2.041, 6.83], [2.701, 6.92, 8.7], [10.638, 6.734, 9.577], [5.32, 3.786, 10.042], [12.505, 7.788, 1.39], [8.812, 8.677, 2.79], [8.921, 3.264, 14.767], [10.328, 0.496, 8.83], [2.811, 12.172, 13.267], [3.506, 0.271, 5.482], [5.206, 12.217, 12.674], [0.489, 0.587, 13.39], [14.008, 4.273, 14.606], [8.273, 12.619, 10.136], [3.886, 2.905, 8.295], [9.794, 3.147, 11.499], [5.375, 9.703, 10.442], [13.908, 8.484, 8.318], [13.855, 13.104, 8.368], [9.932, 4.941, 1.66]], "Sn": [[12.205, 0.346, 3.813], [0.202, 7.758, 3.053], [2.515, 10.773, 7.787], [3.884, 3.68, 2.747], [5.238, 9.373, 5.019]], "Te": [[6.543, 10.923, 2.219], [4.469, 4.955, 14.459], [4.998, 12.404, 10.065], [12.742, 12.62, 6.063], [4.739, 8.748, 7.768], [6.31, 3.891, 4.744], [6.176, 9.867, 13.235], [2.882, 8.756, 0.803], [3.03, 4.899, 6.757], [14.769, 6.123, 9.544], [6.658, 13.96, 13.919], [0.715, 8.942, 6.286], [0.597, 0.238, 3.404], [11.547, 8.279, 11.47], [2.321, 1.63, 0.162], [11.681, 4.346, 10.045], [0.456, 6.311, 13.17], [11.435, 8.082, 7.454], [2.528, 9.003, 10.896], [1.681, 2.137, 9.405], [10.648, 9.539, 0.409], [0.941, 5.082, 2.122], [12.23, 3.074, 2.486], [7.365, 1.845, 1.442], [13.637, 11.31, 2.798], [7.573, 6.521, 1.166], [14.133, 5.979, 5.43], [7.599, 3.981, 8.73], [2.28, 12.636, 0.985], [8.222, 9.929, 9.52], [1.844, 2.374, 4.899], [10.896, 6.874, 3.42], [7.689, 7.808, 5.221], [10.149, 4.556, 6.102], [13.263, 14.268, 14.671], [12.709, 0.133, 9.885], [9.904, 13.565, 1.422], [4.225, 6.006, 10.803], [10.282, 12.011, 11.982], [3.89, 6.614, 3.444], [1.572, 13.774, 11.599], [8.109, 4.727, 12.767], [10.951, 2.117, 13.676], [14.133, 2.591, 12.125], [8.578, 0.86, 10.709], [5.119, 1.874, 11.825], [13.058, 1.845, 6.304], [2.472, 11.144, 4.536], [10.039, 10.644, 4.486], [6.291, 11.988, 6.018], [9.643, 13.044, 7.745], [4.794, 0.094, 3.072], [11.717, 5.86, 14.459], [1.461, 14.018, 7.505], [14.154, 10.124, 13.576], [14.157, 10.828, 9.728], [5.407, 1.196, 7.104], [8.015, 6.686, 9.172], [9.145, 0.84, 4.89]]}}, "run_times": ["melt and quench on a learned NEP in LAMMPS, and an anneal on PET-MAD-S 1.6, 6 runs (100 atoms): 967 to 1,458 s each on 4 vCPUs (AMD EPYC).", "r²SCAN+rVV10 relaxation in VASP, 5 runs (100 atoms): 713 to 1,662 s each on 16 vCPUs (AMD EPYC).", "r²SCAN response to a field in VASP, with no result: 51 s on 16 vCPUs (Intel Xeon).", "r²SCAN+rVV10 elastic constants in VASP, 5 runs (100 atoms): 869 to 1,424 s each on 16 vCPUs (AMD EPYC).", "HSE06 levels in VASP, 3 runs (100 atoms): 170 to 241 s each on 16 vCPUs (AMD EPYC, Intel Xeon).", "r²SCAN optical spectrum in VASP, 3 runs (100 atoms): 288 to 615 s each on 16 vCPUs (AMD EPYC).", "r²SCAN response to a field in VASP, 2 runs (100 atoms): 3,245 to 3,403 s each on 16 vCPUs (AMD EPYC).", "r²SCAN+rVV10 force constants in VASP, 2 runs (100 atoms): 734 to 764 s each on 16 vCPUs (AMD EPYC)."]}